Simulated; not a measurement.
{"formula": "MgB12C2", "space_group": "Imma", "property": "surface energy and band edges", "of": {"face": "(0 1 0)", "terminations": ["Mg, with BC at 0.84 Å beneath it as cut", "BC, with B at 0.69 Å beneath it as cut"]}, "method": {"name": "r²SCAN on a slab, with HSE06 for the band edges that are marked so", "program": "dft", "known_error": "We haven't tested such a face's values against measurement."}, "notes": ["The surface stress is rough: in our test on one face of a metal, it went from 0.8 to 1.9 N/m with the mesh and the thickness.", "The cut breaks 4.5 B–B (1.63 Å), 4.5 C–C (1.73 Å) and 4.5 Mg–C (2.28 Å) bonds per nm², for the two new faces together.", "The slab's two sides differ, so its energy and stress are their means, and any pair of numbers is in the order of the terminations.", "The slab is bare and stoichiometric. A learned potential (PET-OMat) chose its cut and starting positions, from which r²SCAN relaxed it, with its middle held. A reconstruction may have been missed.", "The remaining notes are on the crystal's structure and ground state.", "The gap in r²SCAN is typically 20 to 30% too narrow, by our tests."], "caution": "Some of these results are doubtful; see the notes after them.", "values": {"mean_surface_energy_J_per_m2": 2.69, "ionisation_energy_eV": null, "electron_affinity_eV": null, "mean_tensile_surface_stress_averaged_over_directions_N_per_m": -1.1, "outer_atoms_move_out_from_slab_middle_A": [{"Mg": -0.1}, {"C": -0.34, "B": -0.16}]}, "structure": {"cell": {"a": 5.603, "b": 9.802, "c": 7.916}, "sites": [["Mg", "4e", 0, 0.25, 0.1379], ["B", "8h", 0, 0.0936, 0.6814], ["B", "8h", 0, 0.1671, 0.4794], ["B", "16j", 0.1615, 0.0641, 0.3396], ["B", "16j", 0.2396, 0.085, 0.948], ["C", "8h", 0, 0.1619, 0.871]], "relaxed_in": "r²SCAN", "starting_structure": "a calculated one from the Materials Project", "slab": {"atoms": 150, "thickness_A": 24.5, "surface_cell": {"a": 5.6, "b": 7.92, "gamma": 90.0}}}, "ground_state": {"method": "r²SCAN", "program": "dft", "energy_above_hull_meV_per_atom": 0, "magnetic_order": "none"}, "notes_on_the_results": {"notes": ["Once relaxed, the slab seems to have an electric field inside, which tilts its levels from one face to the other. So its levels are unreliable, and aren't given as values.", "The slab has no gap, because its faces have states of their own or charge passes between them. Moments or a larger reconstruction could open a gap and lower the energy.", "Another cut of this face gives 2.81 J/m²."]}, "run_times": {"this_property": ["The learned potential PET-OMat, first guess at the structure, which DFT may not use (30 atoms): 10 s on 4 vCPUs (AMD EPYC).", "The learned potential PET-OMat, screening and relaxations of candidate slabs, 4 runs: from 2.8 min (at most 128 atoms, 1 face) to 8.1 min (at most 128 atoms, 11 faces) on 16 vCPUs, summing to 18 min.", "r²SCAN single point, 16 runs: from 8 s (60 atoms, 16 k-points, cell with vacuum) to 1.9 min (150 atoms, 70 k-points, cell with vacuum) on 16 vCPUs (AMD EPYC), summing to 12 min.", "r²SCAN single point, 2 runs (30 atoms): 12 s (54 k-points) and 15 s (60 k-points) on 4 vCPUs (AMD EPYC).", "r²SCAN relaxation in a fixed cell, 11 runs (cell with vacuum): from 18 s (60 atoms, 9 k-points, 9 steps) to 93 s (150 atoms, 35 k-points, 5 steps) on 16 vCPUs (AMD EPYC), summing to 7.4 min.", "HSE06 single point with band energies (30 atoms, 45 k-points, bands at 8 k-points): 21 s on 16 vCPUs (AMD EPYC).", "r²SCAN single point with band energies (30 atoms, 45 k-points, bands at 1 k-point): 9 s on 4 vCPUs (AMD EPYC).", "r²SCAN single point with band energies (150 atoms, 9 k-points, bands at 13 k-points, cell with vacuum): 43 s on 16 vCPUs (AMD EPYC).", "HSE06 single point, 4 runs (cell with vacuum): from 41 s (90 atoms, 4 k-points) to 2.1 min (90 atoms, 12 k-points) on 16 vCPUs (AMD EPYC), summing to 5.9 min.", "Together these used 12 vCPU-hours.", "These runs were for 4 cuts of its faces together."]}}